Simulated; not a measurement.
{"formula": "LiCu6Al6", "space_group": "Immm", "property": "orbital make-up of the electronic states", "method": {"name": "r²SCAN, with Löwdin's projections of the states", "program": "our DFT code", "known_error": "In our tests on 61 crystals, our DFT code and VASP agreed within 0.05 eV on a centre and 1 point on a share nine times in ten, but another choice of orbitals often changes a share by 10 to 60% of itself, and typically moves a centre by 0.1 eV, or by 0.3 for an early metal's d and 0.7 for a metal's p."}, "notes": ["Our DFT code projects the states on free atoms' orbitals, made orthogonal by Löwdin's method, and our own script averages over energy, so counts and shares are approximate.", "A shell's centre is the mean energy of the middle 80% of its filled states, over all its element's atoms, and its marks are the means around their 10% and 90% points. Its count includes its share of the bonds, so a formally empty shell has one too.", "Energies are from the Fermi level, and states are counted down to −12 eV, or −17 for Al 3p. A shell may have gaps between its marks, so its centre is a mean and needn't be a level. Weight in a distant band can pull a mark far out, and the centre too.", "Densities of states are of both spins, and are converged to about 5%, except beside narrow peaks and in dips. Those at the Fermi level are averaged over about 0.1 eV, so beside a steep edge they take in its tail.", "The rest of the states lies in shells that aren't named, such as most elements' outer s, or in no orbital, as between the atoms. Most metals' empty p shells aren't projected on, so their neighbours' counts and shares take in part of that weight."], "structure": {"cell": {"a": 4.982, "b": 8.418, "c": 8.531}, "sites": [["Li", "2a", 0, 0, 0], ["Cu", "4h", 0, 0.263, 0.5], ["Cu", "8k", 0.25, 0.25, 0.25], ["Al", "4g", 0, 0.3432, 0], ["Al", "4i", 0, 0, 0.3439], ["Al", "4j", 0.5, 0, 0.188]], "relaxed_in": "r²SCAN", "starting_structure": "a calculated one from the Alexandria database"}, "values": {"filled_shells": {"Cu 3d": {"electrons_per_atom": 9.7, "centre_eV": -3.98, "lower_mark_eV": -5.2, "upper_mark_eV": -2.8}, "Al 3p": {"electrons_per_atom": 2.5, "centre_eV": -3.9, "lower_mark_eV": -8.1, "upper_mark_eV": -0.7}}, "states_at_the_fermi_level_per_eV_per_atom": 0.33, "mean_states_per_eV_per_atom_in_ranges_from_the_fermi_level": {"−1.5 to 0 eV": 0.28, "−0.3 to 0 eV": 0.28, "0 to 0.3 eV": 0.3, "0 to 1.5 eV": 0.23}, "shares_at_the_fermi_level_percent": {"Al 3p": 56, "Cu 3d": 15, "the rest": 29}, "states_at_the_fermi_level_per_eV_per_atom_of_its_element": {"Cu 3d": 0.11, "Al 3p": 0.4}}, "ground_state": {"method": "r²SCAN", "program": "our DFT code", "energy_above_hull_meV_per_atom": 0, "magnetic_order": "none"}, "notes_on_the_results": {"notes": ["Within 1.5 eV of the Fermi level the density of states, per eV and atom and averaged over about 0.1 eV, is highest (0.41) at the lower end of that range. Within 1.5 eV of the Fermi level it is lowest (0.16) at +1.35 eV."]}, "run_times": {"this_property": ["Our DFT code, r²SCAN single point with density of states (13 atoms, 8×8×8 k-mesh, 15×15×15 k-mesh for the density of states): 67 s on 16 vCPUs (Intel Xeon)."]}}